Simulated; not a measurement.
{"formula": "BaTa2V2O11", "space_group": "R-3m", "property": "lattice thermal conductivity", "of": {"temperature_K": 300}, "method": {"name": "harmonic phonons by finite displacements in r²SCAN", "program": "Our DFT code for the forces and phonopy 4.13 for the interpolation, with our own scripts for the force constants and sums", "known_error": "In our tests of r²SCAN, 11 of 136 crystals with a measured structure had an imaginary mode, and in 7 crystals whose lowest mode was at 20i to 73i cm⁻¹, VASP's lay within 9 cm⁻¹ of it."}, "notes": ["The values leave out spin–orbit coupling.", "The remaining notes are on the crystal's structure and ground state.", "In our tests on thirteen oxides of pentavalent V, the gap in r²SCAN was from 13% narrower than the measured one to 30% wider, and more often wider.", "With spin–orbit coupling a gap in r²SCAN is usually too narrow, so it needn't be nearer the real one than the gap without."], "caution": "Some of these results are doubtful; see the notes after them.", "structure": {"cell": {"a": 5.552, "c": 28.278}, "sites": [["Ba", "3a", 0, 0, 0], ["Ta", "6c", 0, 0, 0.1307], ["V", "6c", 0, 0, 0.3984], ["O", "6c", 0, 0, 0.3404], ["O", "9d", 0.5, 0, 0.5], ["O", "18h", 0.1614, 0.8386, 0.0832]], "relaxed_in": "r²SCAN", "starting_structure": "a calculated one, made by putting other elements into a structure from the Materials Project or the Crystallography Open Database and relaxing it with the learned potential PET-OMat"}, "values": {"conductivity_W_per_m_K": null}, "ground_state": {"method": "r²SCAN", "program": "our DFT code", "energy_above_hull_meV_per_atom": 0, "magnetic_order": "none"}, "notes_on_the_results": {"notes": ["No conductivity was calculated, since the Boltzmann equation needs every phonon to be real.", "There are imaginary modes at 3 of the 4 wavevectors that were calculated. The lowest calculated mode is 36i cm⁻¹ at Γ. It has 48% of its kinetic energy on O and 42% on Ba, and moves the atoms mostly perpendicular to c. O moves furthest. So the crystal would distort at 0 K, unless zero-point motion prevents it. Heat can make such a structure stable, which harmonic phonons can't show."]}, "run_times": {"this_property": ["Our DFT code, r²SCAN single point (16 atoms, 128 k-points): 12 s on 4 vCPUs (AMD EPYC).", "Our DFT code, r²SCAN single point, 54 runs: from 12 s (16 atoms, 128 k-points) to 33 s (32 atoms, 64 k-points) on 16 vCPUs (AMD EPYC), summing to 21 min.", "Our DFT code, r²SCAN DFPT permittivity and Born charges with their ground state (16 atoms, 32 k-points, further k-points of its own for the field's response): 16 s on 16 vCPUs (AMD EPYC).", "phonopy, phonon spectrum and thermal properties from given force constants (16 atoms): 12 s on 4 vCPUs (Intel Xeon).", "phonopy, phonon density of states from given force constants (16 atoms): 6 s on 4 vCPUs (Intel Xeon).", "Together these used 5.7 vCPU-hours."]}}